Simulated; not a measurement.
{"formula": "BaSe", "space_group": "Fm-3m", "property": "relaxed structure and ground state", "method": {"name": "PBE0", "program": "dft", "in_general": "The crystal is relaxed with density functional theory in a plane-wave PAW code, using PBE0, a hybrid functional with a quarter of exact exchange, with spin. DFT starts from a learned potential's guess (PET-MAD or PET-OMat) where that lies near the starting structure, and from the starting structure too where the guess goes far. A few collinear magnetic orders are tried wherever a moment survives, and the relaxation keeps the starting symmetry unless such an order lowers it. All this is at 0 K, for perfectly ordered crystals, without zero-point energy, spin–orbit coupling, a Hubbard U or long-range dispersion forces. Here r²SCAN relaxes each crystal first and searches its magnetic orders. PBE0 then relaxes it again on a coarser k-mesh, and its energy is corrected to the usual mesh by the change that r²SCAN shows between the two. In HSE06, where we tested it, that leaves an error of about 2 meV per atom in an insulator, and up to 20 in a metal. Where both functionals give a crystal no moments and a gap of over 0.15 eV, and r²SCAN shows that the coarser mesh displaces its structure, that is corrected in the same way."}, "structure": {"cell": {"a": 6.636}, "sites": [["Ba", "4a", 0, 0, 0], ["Se", "4b", 0.5, 0.5, 0.5]], "relaxed_in": "PBE0", "starting_structure": "a measured one from the Crystallography Open Database", "before_relaxation": {"space_group": "Fm-3m", "cell": {"a": 6.6}, "sites": [["Ba", "4a", 0, 0, 0], ["Se", "4b", 0.5, 0.5, 0.5]]}}, "values": {"volume_Å3_per_atom": 36.52, "density_g_per_cm3": 4.92, "formation_energy_eV_per_atom": -2.327, "band_gap_eV": 3.5, "least_direct_gap_eV": 3.75, "magnetic_order": "none"}, "measured": ["Measured at an unlisted temperature: a = 6.600 Å (Wyckoff, Crystal Structures, volume 1, 1963; COD 9008601). The relaxed volume is 1.6% larger."], "notes_on_the_results": {"notes": ["Relaxed BaSe: space group Fm-3m, 2 atoms in the primitive cell, 36.52 Å³ per atom, 4.92 g/cm³", "Neighbours: Ba has 6 Se at 3.32 Å [BaSe₆ octahedron]. Se has 6 Ba at 3.32 Å.", "Formation energy: −2.327 eV per atom, from bcc Ba (space group Im-3m) and trigonal Se (space group P3_121).", "Magnetism: no moments.", "r²SCAN had relaxed the crystal to 36.71 Å³ per atom.", "Band gap (PBE0): 3.50 eV, indirect, from Γ to X. The least direct gap is 3.75 eV, at X. On this structure r²SCAN's gap is 2.38 eV, and its least direct gap is 2.58 eV."]}, "run_times": {"this_calculation": ["r²SCAN single point, 3 runs (2 atoms): from 1 s (4×4×4 k-mesh) to 3 s (5×5×5 k-mesh, spin-polarised) on 4 vCPUs (Intel Xeon), summing to 6 s.", "r²SCAN relaxation, 2 runs (2 atoms): 4 s (5×5×5 k-mesh, 4 steps) and 4 s (8×8×8 k-mesh, 3 steps) on 4 vCPUs (Intel Xeon).", "PBE0 relaxation (2 atoms, 4×4×4 k-mesh, 4 steps): 55 s on 16 vCPUs (Intel Xeon).", "r²SCAN single point with band energies, 3 runs (2 atoms, 5×5×5 k-mesh): from 1 s (bands at 12 k-points) to 3 s (bands at 11 k-points) on 4 vCPUs (Intel Xeon), summing to 6 s.", "PBE0 single point with band energies (2 atoms, 5×5×5 k-mesh, bands at 2 k-points): 24 s on 16 vCPUs (Intel Xeon).", "Together these used 22 vCPU-minutes."]}}